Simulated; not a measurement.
{"series": "The residual resistivity of aluminides with Rh on sites of the other element, about 3 for each 100 of all the crystal's sites", "what_changes": "the host", "about": "These values are gathered from the members' own records, and the series may have further members that aren't given here. A pair of members is compared in the methods that have both. The methods disagree on it if two put it in opposite orders, each by more than any stated margin, and it's otherwise too close to tell if one is within that margin. Signs are counted likewise. A percentage is null where the mean size is within the margin. Agreement between methods doesn't show that they're right.", "quantities": [{"quantity": "the residual resistivity, in µΩ·cm", "methods_and_checks": ["The Kubo–Greenwood formula on plane-wave DFT in VASP, with our own extrapolation from an added scattering rate η to none, in three random supercells of about 200 sites, with their atoms at rest after relaxations by a learned potential and then PBEsol. The cells' scatter leaves a value unsure by several per cent or more, in all the methods alike, so close members' order is unsure. We didn't calculate whether a crystal would hold so much disorder. We compared about 680 of our results with about 3 defects for each 100 sites, in PBEsol, with the dilute limit by another method and program, which they needn't match exactly. In hosts with ample carriers, about 530 defects with no spin gave a median of 0.99 times that limit, with four fifths between 0.78 and 1.22 times, and all between 0.3 and 2.5. Another 70 weak scatterers, whose limit is under 5 µΩ·cm, gave 0.8 to 2.3 times, and 34 that were run with spin 0.2 to 1.9. In semimetals and other hosts with few carriers, 46 gave 0.1 to 3.3 times. That leaves out the cases that we call unresolved and ten whose guests lay in another place, and no larger amount was compared. The functionals share these errors, so their spread is no bound on them. This method narrowly passed its lab check on crystals. r²SCAN (or PBEsol, for three with moments) was off by a factor of 1.32 on average, where our limit for passing is 1.35, against the measured residual resistivities of 21 crystals with 2 to 26% of vacancies or solutes. It gave 0.6 to 1.3 times the measured value, but 3.5 times for one nitride whose perfect crystal is unstable. It put in the right order all ten pairs that differ only in amount, and whose measured values differ by over 20%. None had interstitials or exchanged atoms, and none was of NiAl, TiN, Ru, Mo, Rh or Ir."], "members": [{"member": "CuAl2 (θ phase), with 2.9 for each 100 of all its sites, which is 9% of its Cu sites", "r²SCAN": 9.1, "PBEsol": 8.5, "LDA": 8.3}, {"member": "NiAl (CsCl type), with 2.8 for each 100 of all its sites, which is 6% of its Ni sites", "r²SCAN": 6.7, "PBEsol": 6.3, "LDA": 6.1}], "agreement": {"margin": 2.0, "all methods": {"on_each_member's_sign": {"agree": 2, "disagree": 0}, "on_each_pair's_order": {"agree": 1, "disagree": 0}}, "PBEsol against r²SCAN": {"on_each_member's_sign": {"agree": 2, "disagree": 0}, "on_each_pair's_order": {"agree": 1, "disagree": 0}, "mean_difference": -0.5, "mean_absolute_difference_as_percent_of_the_mean_size": 6.3, "mean_absolute_difference_in_changes_between_members_as_percent_of_their_mean_size": 8.3}, "LDA against r²SCAN": {"on_each_member's_sign": {"agree": 2, "disagree": 0}, "on_each_pair's_order": {"agree": 1, "disagree": 0}, "mean_difference": -0.7, "mean_absolute_difference_as_percent_of_the_mean_size": 8.9, "mean_absolute_difference_in_changes_between_members_as_percent_of_their_mean_size": 8.3}}}]}